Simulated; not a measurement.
{"formula": "La5NiAu2", "space_group": "Pbam", "property": "orbital make-up of the electronic states", "method": {"name": "r²SCAN, with Löwdin's projections of the states", "program": "our DFT code", "known_error": "In our tests on 61 crystals, our DFT code and VASP agreed within 0.05 eV on a centre and 1 point on a share nine times in ten, but another choice of orbitals often changes a share by 10 to 60% of itself, and typically moves a centre by 0.1 eV, or by 0.3 for an early metal's d and 0.7 for a metal's p."}, "notes": ["Our DFT code projects the states on free atoms' orbitals, made orthogonal by Löwdin's method, and our own script averages over energy, so counts and shares are approximate.", "A shell's centre is the mean energy of the middle 80% of its filled states, over all its element's atoms, and its marks are the means around their 10% and 90% points. Its count includes its share of the bonds, so a formally empty shell has one too.", "Energies are from the Fermi level, and states are counted down to −12 eV, or −17 for La 5d. A shell may have gaps between its marks, so its centre is a mean and needn't be a level. Weight in a distant band can pull a mark far out, and the centre too.", "Densities of states are of both spins, and are converged to about 5%, except beside narrow peaks and in dips. Those at the Fermi level are averaged over about 0.1 eV, so beside a steep edge they take in its tail.", "The rest of the states lies in shells that aren't named, such as most elements' outer s, or in no orbital, as between the atoms. Most metals' empty p shells aren't projected on, so their neighbours' counts and shares take in part of that weight.", "The d shell of La is wide enough to take in part of the neighbours' states, so its weight in the filled states and at the Fermi level can be too high.", "The f shell of La is empty in the free atom, so its count is mixed in from other states, and its weight in the filled states and at the Fermi level depends much on the projection.", "These states are calculated without spin–orbit coupling, which would split Au 5d."], "structure": {"cell": {"a": 9.095, "b": 12.745, "c": 4.06}, "sites": [["La", "2a", 0, 0, 0], ["La", "4g", 0.1558, 0.2893, 0], ["La", "4h", 0.1707, 0.569, 0.5], ["Ni", "2c", 0, 0.5, 0], ["Au", "4h", 0.0684, 0.8229, 0.5]], "relaxed_in": "r²SCAN", "starting_structure": "a calculated one from the Alexandria database"}, "values": {"filled_shells": {"La 5d": {"electrons_per_atom": 2.3, "centre_eV": -1.53, "lower_mark_eV": -4.6, "upper_mark_eV": -0.2}, "La 4f": {"electrons_per_atom": 0.1, "centre_eV": -1.55, "lower_mark_eV": -4.6, "upper_mark_eV": -0.1}, "Ni 3d": {"electrons_per_atom": 8.8, "centre_eV": -2.52, "lower_mark_eV": -2.8, "upper_mark_eV": -2.2}, "Au 5d": {"electrons_per_atom": 9.5, "centre_eV": -4.93, "lower_mark_eV": -5.2, "upper_mark_eV": -4.7}}, "states_at_the_fermi_level_per_eV_per_atom": 1.18, "mean_states_per_eV_per_atom_in_ranges_from_the_fermi_level": {"−1.5 to 0 eV": 0.82, "−0.3 to 0 eV": 1.18, "0 to 0.3 eV": 0.97, "0 to 1.5 eV": 1.31}, "shares_at_the_fermi_level_percent": {"La 5d": 71, "La 4f": 7, "Ni 3d": 3, "Au 5d": 2, "the rest": 17}, "states_at_the_fermi_level_per_eV_per_atom_of_its_element": {"La 5d": 1.34, "La 4f": 0.14, "Ni 3d": 0.28, "Au 5d": 0.079}}, "ground_state": {"method": "r²SCAN", "program": "our DFT code", "energy_above_hull_meV_per_atom": 13, "magnetic_order": "none"}, "notes_on_the_results": {"notes": ["Within 1.5 eV of the Fermi level the density of states, per eV and atom and averaged over about 0.1 eV, is highest (1.74) at the upper end of that range. Within 1.5 eV of the Fermi level it is lowest (0.44) at −0.95 eV."]}, "run_times": {"this_property": ["Our DFT code, r²SCAN single point with density of states (16 atoms, 108 k-points, 768-point k-mesh for the density of states): 89 s on 16 vCPUs (AMD EPYC)."]}}